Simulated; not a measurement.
{"step": "CH2NH* → CH2* + NH*", "face": "Pt(111)", "about": "Part of a network of reactions for the thermal atomic layer deposition of Pt on itself. The slab was cut from the crystal at rev-vdW-DF2's lattice (a = 3.954 Å), and is 6.8 Å thick, with its lowest 50% of atoms held. In rev-vdW-DF2's tests of this slab with Cl, CO and an adatom, a finer k-mesh than the energies' moved an energy of adsorption by up to 0.02 eV (1.5%), a wider cell (where the site was the same) by 0.03 eV (1.7%), and more held layers by 0.04 eV (2.7%), where the percentages are of those energies' mean size.", "method": "Plane-wave PAW DFT in our DFT code. rev-vdW-DF2 made the structures and vibrations, from starts that learned potentials proposed, and r²SCAN+rVV10, optB88-vdW and RPBE are single points on those structures. optB88-vdW is close kin to rev-vdW-DF2, so their agreement shows little, and RPBE has no dispersion, so it binds large fragments too weakly. A star marks what is adsorbed. Each fragment is alone in its cell on a clean face, where a film that grows is crowded and rough. Energies are electronic, with no zero-point energy unless they say so. The slab is Pt76, with its lowest 38 atoms held, in a cell of 1.29 nm² by 22.5 Å, with a dipole correction. Its k-mesh is 2×2 shifted for structures and 3×3 shifted for energies, which are extrapolated from a Gaussian smearing of 0.2 eV. Each energy had a search for lower electronic states. rev-vdW-DF2's also tested for a magnet, and the other methods have spin only where it found one. Wavenumbers are with the slab held still, so by the reduced mass the stretch of a bond to one of its atoms is too low, by up to about half where that atom is much the lighter. Reactants and products are each at their lowest found, and apart, from runs that aren't among those timed here. Free molecules and solids were relaxed in rev-vdW-DF2 too, in cells and meshes of their own, and each method has one cutoff for them and the slab. Atoms count as bonded within 1.22 times the sum of their covalent radii plus 0.1 Å, and hollows of different stacking aren't told apart.", "search": "The learned potential PET-MAD began 18 scans and 40 guesses with the bonds half made, and refined the lowest, which it also tried at 24 other places. Another learned potential climbed from 32 copies of the lowest tops. DFT tried 2 of the lowest paths, and a lower one may exist. Moves between sites and conformers are taken to be faster than the step. One calculator jumped between all these structures, which is the likely cause of any warning on its trajectory's energy.", "known_errors": ["Against 15 barriers of small molecules on Ru, Rh, Ir and NiAl, derived from measurements (three are those of functionals that match molecular beams, one of them RPBE), the mean absolute error was 0.41 eV (46% of the mean size) in rev-vdW-DF2, 0.50 (55%) in r²SCAN+rVV10, 0.35 (39%) in optB88-vdW and 0.16 (18%) in RPBE. On average rev-vdW-DF2 put the 7 from the gas 0.56 eV (77%) too low, the 5 splittings on the surface 0.29 eV (31%) too low and the 3 recombinations 0.28 eV (22%) too high. In rev-vdW-DF2, 29 differences between them of over 0.2 eV (0.87 on average) were 58% off, and 86% had the right sign. So rev-vdW-DF2 missed our pass mark (0.2 eV and 25%, with differences under 50% off and 85% right in sign). RPBE met it. Trends between faces are barely tested. No measured case had a halogen, a precursor or a large ligand, or was on Mo or a silicide.", "A random 162 steps were searched again on PET-MAD alone, about three times as hard and from another seed. In rev-vdW-DF2 its top was over 0.1 eV lower (about 14% of a typical barrier) in 24, and that much higher in 11. Only 10 of the lower ones were converged saddles that lead to the products, and those were at most 0.5 eV lower.", "As a test of the program alone, VASP made r²SCAN+rVV10 single points on the same structures for 1099 steps of smaller fragments without spin. Its barriers differed from our DFT code's by a mean 0.004 eV (0.6% of their mean size), and by at most 0.03."], "outcome": "The top is a saddle that was converged on DFT's forces, with a negative curvature along its mode. DFT relaxations from its two sides gave the structures before and after it. Those could stop at 0.05 eV/Å, so either may be a shelf and no true minimum.", "top_above_the_reactants_eV": {"rev-vdW-DF2": 1.79, "r²SCAN+rVV10": 1.84, "optB88-vdW": 1.79, "RPBE": 1.83, "range": "0.05 eV, 3% of their mean size (0.05 eV without RPBE)"}, "top_above_the_free_molecule_eV": {"rev-vdW-DF2": 0.23, "r²SCAN+rVV10": -0.07, "optB88-vdW": 0.33, "RPBE": 1.22, "range": "1.29 eV, 279% of their mean size (0.40 eV without RPBE)", "signs": "differ"}, "reaction_energy_eV": {"rev-vdW-DF2": 0.09, "r²SCAN+rVV10": -0.02, "optB88-vdW": 0.11, "RPBE": 0.13, "range": "0.15 eV, of values near zero (0.13 eV without RPBE)", "signs": "too near zero to tell"}, "rates": {"about": "By transition-state theory, at kT/h over the highest in free energy of the top and the two sides, with no tunnelling, diffusion or count of equivalent paths. Where two fragments meet, a constant is per site, and is to be multiplied by both coverages. The adsorbate's atoms vibrate harmonically on a rigid slab, with imaginary modes and those under 50 cm⁻¹ raised to that, which understates the entropy of what is loosely bound.", "°C": [200, 300, 400], "forward": {"rev-vdW-DF2_zero_point_change_to_the_top_eV": -0.13, "rev-vdW-DF2_prefactor_over_the_top_at_300_°C_per_s": "2.6e+13", "log10_rate_constant_per_s": {"rev-vdW-DF2": [-4.4, -1.2, 1.0], "r²SCAN+rVV10": [-4.9, -1.6, 0.7], "optB88-vdW": [-4.4, -1.2, 1.1], "RPBE": [-4.9, -1.6, 0.7], "range": [0.5, 0.4, 0.4], "range_without_RPBE": [0.5, 0.4, 0.4]}}, "backward": {"rev-vdW-DF2_zero_point_change_to_the_top_eV": -0.05, "rev-vdW-DF2_prefactor_over_the_top_at_300_°C_per_s": "1.8e+13", "log10_rate_constant_per_s": {"rev-vdW-DF2": [-4.5, -1.3, 0.9], "r²SCAN+rVV10": [-6.1, -2.7, -0.3], "optB88-vdW": [-4.2, -1.1, 1.1], "RPBE": [-4.5, -1.3, 0.9], "range": [1.9, 1.6, 1.4], "range_without_RPBE": [1.9, 1.6, 1.4]}}, "from_the_gas": {"about": "Of an ideal gas that is trapped at every collision, and then either leaves or takes this step, on 15 sites a nm².", "collisions_per_site_and_s_at_10_Pa": [15000.0, 14000.0, 13000.0], "log10_chance_per_collision": {"rev-vdW-DF2": [-6.8, -6.3, -5.9], "r²SCAN+rVV10": [-3.6, -3.7, -3.7], "optB88-vdW": [-7.8, -7.2, -6.7], "RPBE": [-17.4, -15.0, -13.4], "range": [13.8, 11.3, 9.7], "range_without_RPBE": [4.2, 3.5, 3.0]}}}, "in_rev-vdW-DF2": {"apart": {"CH2NH*": "C to 1 Pt; N to 2 Pt", "CH2*": "C to 2 Pt", "NH*": "N to 3 Pt"}, "along_the_path": {"before": {"eV_against_the_top_on_the_structures_mesh": -1.64, "parting_C1–N4_Å": 1.46, "bonded": "C to 1 Pt; N to 2 Pt"}, "top": {"eV_against_the_top_on_the_structures_mesh": 0.0, "parting_C1–N4_Å": 2.18, "bonded": "C to 1 Pt; N to 3 Pt"}, "after": {"eV_against_the_top_on_the_structures_mesh": -1.64, "parting_C1–N4_Å": 4.58, "bonded": "C to 2 Pt; N to 3 Pt"}}, "at_the_top": {"bonds_to_the_slab_Å": {"C1–Pt(s)": [1.93], "N4–Pt(s)": [2.02, 2.02, 2.34]}, "own_bonds_Å": {"C1–H2": 1.09, "C1–H3": 1.09, "N4–H5": 1.03}, "bader_charge_e": -0.34, "bader_charges_e": {"C1": -0.06, "H2": 0.08, "H3": 0.08, "N4": -0.85, "H5": 0.41}, "work_function_eV": {"clean": 5.95, "with_it": 5.31}, "d_band_centre_of_the_bonded_atoms_when_clean_eV": -2.18, "largest_move_of_a_slab_atom_Å": 0.19, "wavenumbers_cm-1": "537i 155 180 411 486 585 603 651 756 817 893 1322 2996 3110 3359", "structure_Å": "C1 0.00 0.00 1.94; H2 -0.80 -0.49 2.51; H3 0.70 0.63 2.50; N4 -1.24 1.66 1.27; H5 -1.51 2.01 2.20; Pt(s) 0.48 -0.66 0.19; Pt(s) -2.19 0.36 0.04; Pt(s) -2.43 3.26 0.05; Pt(s) 0.27 2.19 0.03"}}, "notes": ["No barrier was sought between the gas and its adsorbed state."], "run_times": ["a search for a fragment's poses with the learned potential PET-MAD (81 atoms): 147 s on 16 vCPUs (AMD EPYC).", "a search for a step's saddles with the learned potential PET-MAD (81 atoms): 1,362 s on 16 vCPUs (AMD EPYC).", "rev-vdW-DF2 search for a saddle and its ends in our DFT code, with the learned potential PET-MAD choosing the steps (81 atoms): 1,478 s on 16 vCPUs (AMD EPYC).", "rev-vdW-DF2 relaxation of a slab in our DFT code (76 atoms): 85 s on 16 vCPUs (Intel Xeon).", "rev-vdW-DF2 single point on a slab in our DFT code, with a search for lower electronic states, 3 runs (76 to 81 atoms): 46 to 495 s each on 16 vCPUs (AMD EPYC, Intel Xeon).", "r²SCAN+rVV10 single point on a slab in our DFT code, with a search for lower electronic states, 2 runs (76 to 81 atoms): 208 to 231 s each on 16 vCPUs (AMD EPYC).", "optB88-vdW single point on a slab in our DFT code, with a search for lower electronic states, 2 runs (76 to 81 atoms): 71 to 151 s each on 16 vCPUs (AMD EPYC).", "RPBE single point on a slab in our DFT code, with a search for lower electronic states, 2 runs (76 to 81 atoms): 62 to 78 s each on 16 vCPUs (AMD EPYC).", "searches for saddles and their ends with a learned potential, and not DFT (81 atoms): 17 s on one shared H100.", "rev-vdW-DF2 force constants of an adsorbate by finite differences in our DFT code (81 atoms): 1,156 s on 16 vCPUs (Intel Xeon)."]}